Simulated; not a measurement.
{"reaction": "[Hg(NO₃)(H₂O)₅]⁺ + NO₃⁻ ⇌ [Hg(NO₃)₂(H₂O)₄] + H₂O", "what": "Binding of NO₃⁻, to give Hg(II) with 2 × nitrate, at a net charge of 0", "ligand": {"name": "nitrate", "as_a_neutral_molecule": "HNO₃", "SMILES_without_its_movable_protons,_and_with_its_donors_numbered": "[O-:1][N+]([O-:2])=[O:3]"}, "about": "An equilibrium in water at 25 °C and infinite dilution, of the sort that decides what wet etches, cleans and polishes dissolve and keep in solution. A complex here has one central atom, and is given in its lowest form found, with whatever number of bound waters that has. Ions and ligands are crossed to fill series, so many of these species would really precipitate, polymerise or react further, or form too slowly to be seen, and none of that is considered.", "series": ["Binding of NO₃⁻, to give M(II) with 2 × nitrate, at a net charge of 0", "Binding of L, with a charge of −1, to give Hg(II) with 2 × L, at a net charge of 0", "Binding of NO₃⁻, to give Hg(II) with n × nitrate, at a net charge of +2 − n"], "method": {"solvent": "There are two models of the water, both inside a continuum. The fuller one gives each solute 12 explicit outer waters, beyond any that are bound to its centre. The other has no outer waters. The continuum has no hydrogen bonds, and hydrates small or highly charged ions too weakly, so without outer waters a reaction that neutralises charge is often too favourable by many powers of ten.", "structures": "The learned potential OrbMol-v2, with a cheap continuum and corrections from DFT, searched the number of bound waters, the donors, the protons' places, the shape and the conformation. The lowest forms were then relaxed in B3LYP-D4 by PySCF, in C-PCM water with SMD's radii, with def2-SVP on H to F, def2-TZVP on heavier atoms (less the main groups' f functions), and diffuse functions on N, chalcogens and halogens. They were ranked by their free energy in ωB97M-V, the main method, less 8 kJ/mol for each bound water, which is our estimate of its gain from outer waters. The lowest was given outer waters, as were any close second and any likely form with one or two more bound waters, which may last only among outer ones. The lowest of those was then taken, by that method and the potential's vibrations, or by DFT's own where those were in doubt. It's used in every method. The model with no outer waters uses the form from which that cluster was begun, which needn't be its own lowest. Except under its clusters, a species is described below as it is with no outer waters.", "outer_waters": "The learned potential searched about 250 arrangements of the outer waters on that form, and B3LYP-D4 relaxed the whole of the likeliest cluster in which the solute keeps its protons and ligands. Its vibrations are from one-sided differences of DFT's forces, less the potential's estimate of their anharmonic error. A solute X has the chemical potential of X(H₂O)₁₂, less that of (H₂O)₁₂ at a twelfth of the liquid's concentration. One minimum so stands for the liquid's many arrangements. Bound waters may come off as it relaxes, which leaves more than 12 outer ones, and those further ones are subtracted at water's own chemical potential. The solute's conformation isn't searched again among the waters, so it may keep an inner hydrogen bond that they would really open. A free ligand, or an ion with only water's ligands, usually has the mean of two or three independent searches. Any CCSD(T) value with outer waters is ωB97M-V's, plus what CCSD(T) changes in the reaction without them, in which each proton is for this counted as H₃O⁺ less H₂O. There is none if a species has another form among the waters.", "free_energies": "All methods share the terms for nuclear motion: a rigid rotor with B3LYP-D4's unscaled harmonic vibrations, from differences of its forces, with Grimme's free-rotor entropy for modes under about 100 cm⁻¹. Small imaginary wavenumbers, which waters' nearly free turns often give, count as real. The terms include the spin's multiplicity and the symmetry number, which for a complex and its clusters is that of its donors on the nearest ideal polyhedron, halved if it's chiral and its ligand isn't. A linear complex has the whole molecule's, if that is larger. Other forms, conformers and orbital degeneracy aren't counted. Solutes are at 1 mol/L, and water is the pure liquid.", "energies": "Final energies are single points by PySCF, in the def2-TZVPD basis with density fitting, in SMD's continuum of water at 25 °C, with SMD18's radii for Br and I and at least 2 Å for each metal. Elements past Kr have def2's scalar-relativistic core potentials, and there is no other relativity, no spin–orbit coupling and no counterpoise correction. The second continuum is C-PCM, with 1.2 times the van der Waals radii (1.32 Å for H, and at least 2.4 Å for metals) and no surface tensions. The values in a vacuum are on the same structures. There most ions with two or more negative charges don't bind their last electrons, which only the basis holds in. CCSD(T) is a composite estimate of its basis limit in a vacuum, with ωB97M-V's solvation energy added: Hartree–Fock in quadruple zeta, MP2's correlation extrapolated from triple and quadruple zeta (both by PySCF), and Psi4's DLPNO-CCSD(T) less its local MP2 in triple zeta, with its normal cut-offs, but for a tight one on pairs and looser ones on triples. The bases are jun-cc-pV(n+d)Z for H, B to F and Al to Cl, cc-pwCVnZ for the d block, and aug-cc-pwCVnZ less its highest diffuse shell for the heavier p block, with core potentials from Cu on. The d block's outer cores and the heavier p block's d shells are correlated, and other cores are frozen. On 14 small reactions of ours, the local approximation was 0.014 eV (0.6% of their mean size) from canonical CCSD(T) on average, and at most 0.04 eV (3%), and bound every complex a little too weakly.", "water": "With outer waters, a water molecule's chemical potential is the step from (H₂O)₁₂ to (H₂O)₁₃, by the means of about 16 searches of each. Without them, it's that of one molecule in the continuum, at 55.34 mol/L.", "properties": "Charges, spins and Wiberg's bond orders are of ωB97M-V's orbitals in SMD, in intrinsic atomic orbitals that are built on the free atoms' Hartree–Fock orbitals. The frontier levels are that calculation's too, where the lowest empty one is often a diffuse state, and the dipole is about the centre of mass.", "tests": "Of 464 species that were searched again with twice the starts, 13 came out over 14 kJ/mol lower with outer waters, which is 2.5 powers of ten in a constant, and 13 as much higher. The largest fall was 25 kJ/mol. Of 925 searches of outer waters on ions that had several, 1 ended over 25 kJ/mol above their middle one, or the lower of two. Such a stray is left out, but wouldn't be noticed in a complex with a ligand, which nearly always has only one. In 189 reactions with no outer waters, ωB97M-V/def2-QZVPPD was 2.9 kJ/mol from the main method on average (4.2% of their free energies' mean size). In 189 reactions with no outer waters, ωB97M-V by Psi4 was 0.9 kJ/mol from the main method on average (1.3% of their free energies' mean size).", "runs": "The runs below include those on rival forms, whose warnings needn't apply to the forms that are used."}, "results": [{"model": "with 12 outer waters", "equation": "[Hg(NO₃)(H₂O)₅]⁺ + NO₃⁻ ⇌ [Hg(NO₃)₂(H₂O)₄] + H₂O", "known_error": "Against 553 binding constants that were measured, or follow from measured constants, ωB97M-V's values with 12 outer waters were 2.5 powers of ten off on average (50% of their mean size), with a mean error of +1.8. The other methods' average misses were: PBE0-D3(BJ) 3.3, r²SCAN-D4 2.9, CCSD(T) 2.5 (on 131). Between like-charged cases that differ only in the ion or the ligand, the 2741 changes were off by 67% of their measured mean size, and 92% of the 1754 of a power of ten or more had the right sign. Within one oxidation state, the 2708 changes were off by 67% of their measured mean size, and 92% of the 1736 of a power of ten or more had the right sign. The check of ωB97M-V, whose marks were 2 powers of ten, 50% and 85%, was missed. For the 270 with a ligand that we class, like this one, as binding by one donor, the mean error was +0.3, with a standard deviation of 1.9. For the 47 with this case's charges, the mean error was +0.0, with a standard deviation of 2.1. For the 16 with this ion, the mean error was +0.4, with a standard deviation of 3.3. For the 27 with this ligand, the mean error was +0.6, with a standard deviation of 1.5.", "scatter": "Independent searches of one solute's outer waters scatter by about 6 kJ/mol, which here is a standard deviation of about 1.5 in the value.", "log₁₀ K of binding": {"ωB97M-V": -2.2, "PBE0-D3(BJ)": -0.1, "r²SCAN-D4": -1.1, "CCSD(T)": -1.6}, "agreement": "The 4 methods agree in sign, and span 2.1, or 95% of ωB97M-V's value. They share the structures and the model of the water, whose errors aren't in that spread."}, {"model": "with no outer waters", "equation": "[Hg(NO₃)(H₂O)₅]⁺ + NO₃⁻ ⇌ [Hg(NO₃)₂(H₂O)₄] + H₂O", "known_error": "Against 553 binding constants that were measured, or follow from measured constants, ωB97M-V's values with no outer waters were 9.3 powers of ten off on average (185% of their mean size), with a mean error of +9.3. The other methods' average misses were: PBE0-D3(BJ) 10.0, r²SCAN-D4 10.1, LC-ωPBE-D3(BJ) 10.4, CCSD(T) 9.1 (on 188). Between like-charged cases that differ only in the ion or the ligand, the 2741 changes were off by 121% of their measured mean size, and 93% of the 1754 of a power of ten or more had the right sign. Within one oxidation state, the 2708 changes were off by 120% of their measured mean size, and 93% of the 1736 of a power of ten or more had the right sign. The check of ωB97M-V, whose marks were 2 powers of ten, 50% and 85%, was missed. For the 270 with a ligand that we class, like this one, as binding by one donor, the mean error was +6.9, with a standard deviation of 5.1. For the 47 with this case's charges, the mean error was +7.4, with a standard deviation of 4.2. For the 16 with this ion, the mean error was +5.6, with a standard deviation of 5.1. For the 27 with this ligand, the mean error was +2.0, with a standard deviation of 1.7.", "log₁₀ K of binding": {"ωB97M-V": 1.1, "PBE0-D3(BJ)": 0.7, "r²SCAN-D4": 1.8, "LC-ωPBE-D3(BJ)": 0.0, "CCSD(T)": 1.7}, "agreement": "The 5 methods agree in sign, and span 1.8, or 164% of ωB97M-V's value. They share the structures and the model of the water, whose errors aren't in that spread.", "in_another_continuum": {"ωB97M-V in C-PCM": 3.0}}], "free_energy's_parts_kJ_per_mol": {"ωB97M-V energy in a vacuum": -467.9, "ωB97M-V SMD solvation": 442.2, "B3LYP-D4 nuclear motion, with spin and symmetry": 19.3, "total with no outer waters": -6.5, "ωB97M-V change to the model with outer waters": 19.1, "total with 12 outer waters": 12.6}, "species": [{"species": "[Hg(NO₃)(H₂O)₅]⁺", "spin": "singlet", "coordination_number": 6, "shape": "octahedral", "opposite_each_other": ["H₂O and H₂O", "H₂O and H₂O", "H₂O and O of NO₃"], "bonds_to_the_centre": [{"donor": "O of NO₃", "B3LYP-D4_lengths_Å": [2.511], "ωB97M-V_bond_orders": [0.08]}, {"donor": "H₂O", "B3LYP-D4_lengths_Å": [2.352, 2.381, 2.401, 2.41, 2.424], "ωB97M-V_bond_orders": [0.16, 0.13, 0.12, 0.12, 0.12]}], "ωB97M-V_charges_e": {"Hg": 1.52, "NO₃": -0.87, "H₂O, on average": 0.07}, "most_positive_proton": {"on": "O", "ωB97M-V_charge_e": 0.435, "B3LYP-D4_bond_length_Å": 0.972}, "ωB97M-V_levels_eV": {"highest filled": -10.302, "lowest empty": -0.33}, "ωB97M-V_dipole_D": 15.71, "ωB97M-V_SMD_solvation_energy_kJ_per_mol": -407.1, "CCSD_T1_diagnostic": 0.015, "B3LYP-D4_zero_point_energy_kJ_per_mol": 358.2, "symmetry_number": 4, "searched": {"relaxations by the learned potential": 176, "constitutions ranked by DFT": 18, "forms that DFT began to relax": 9}, "other_forms": [{"form": "[Hg(NO₃)(H₂O)₄]⁺", "spin": "singlet", "shape": "octahedral", "donors": {"O of NO₃": 2, "H₂O": 4}, "free_energy_above_it_with_no_outer_waters_kJ_per_mol": {"ωB97M-V": -8.9, "PBE0-D3(BJ)": -7.8, "r²SCAN-D4": -5.4, "LC-ωPBE-D3(BJ)": -12.5}}, {"form": "[Hg(NO₃)(H₂O)₃]⁺", "spin": "singlet", "shape": "trigonal bipyramidal", "donors": {"O of NO₃": 2, "H₂O": 3}, "free_energy_above_it_with_no_outer_waters_kJ_per_mol": {"ωB97M-V": -0.3, "PBE0-D3(BJ)": -2.1, "r²SCAN-D4": 5.5, "LC-ωPBE-D3(BJ)": -9.0}}], "forms_compared_with_outer_waters": {"about": "Each is from its own search, and as DFT left it. Their free energies are by ωB97M-V and the learned potential's vibrations, and are unsure by about 10 kJ/mol. ", "forms": [{"form": "[Hg(NO₃)(H₂O)₅]⁺", "spin": "singlet", "shape": "octahedral", "donors": {"O of NO₃": 1, "H₂O": 5}, "free_energy_kJ_per_mol": 0}, {"form": "[Hg(NO₃)(H₂O)₄]⁺", "spin": "singlet", "shape": "trigonal bipyramidal", "donors": {"O of NO₃": 1, "H₂O": 4}, "free_energy_kJ_per_mol": 10}]}, "its_clusters_with_outer_waters": [{"hydrogen_bonds_given_to_the_outer_waters": 10, "hydrogen_bonds_taken_from_them": 6, "ωB97M-V_charge_on_them_e": 0.41, "B3LYP-D4_bonds_to_the_centre_Å": {"O of NO₃": [2.594], "H₂O": [2.264, 2.276, 2.472, 2.473, 2.526]}, "ωB97M-V_chemical_potential_less_that_with_no_outer_waters_kJ_per_mol": -26.4}]}, {"species": "NO₃⁻", "spin": "singlet", "ωB97M-V_most_negative_donor's_charge_e": -0.6, "ωB97M-V_levels_eV": {"highest filled": -9.76, "lowest empty": 1.329}, "ωB97M-V_dipole_D": 0.0, "ωB97M-V_SMD_solvation_energy_kJ_per_mol": -255.6, "CCSD_T1_diagnostic": 0.0188, "B3LYP-D4_zero_point_energy_kJ_per_mol": 36.6, "symmetry_number": 6, "searched": {"relaxations by the learned potential": 132, "constitutions ranked by DFT": 1, "forms that DFT began to relax": 1}, "its_clusters_with_outer_waters": [{"hydrogen_bonds_given_to_the_outer_waters": 0, "hydrogen_bonds_taken_from_them": 5, "ωB97M-V_charge_on_them_e": -0.22, "ωB97M-V_chemical_potential_less_that_with_no_outer_waters_kJ_per_mol": 8.0}, {"hydrogen_bonds_given_to_the_outer_waters": 0, "hydrogen_bonds_taken_from_them": 5, "ωB97M-V_charge_on_them_e": -0.22, "ωB97M-V_chemical_potential_less_that_with_no_outer_waters_kJ_per_mol": 6.3}, {"hydrogen_bonds_given_to_the_outer_waters": 0, "hydrogen_bonds_taken_from_them": 6, "ωB97M-V_charge_on_them_e": -0.24, "ωB97M-V_chemical_potential_less_that_with_no_outer_waters_kJ_per_mol": 8.5}]}, {"species": "[Hg(NO₃)₂(H₂O)₄]", "spin": "singlet", "coordination_number": 6, "shape": "distorted octahedral", "opposite_each_other": ["H₂O and H₂O", "H₂O and O of NO₃", "H₂O and O of NO₃"], "bonds_to_the_centre": [{"donor": "O of NO₃", "B3LYP-D4_lengths_Å": [2.454, 2.479], "ωB97M-V_bond_orders": [0.1, 0.1]}, {"donor": "H₂O", "B3LYP-D4_lengths_Å": [2.382, 2.384, 2.407, 2.42], "ωB97M-V_bond_orders": [0.14, 0.14, 0.13, 0.12]}], "ωB97M-V_charges_e": {"Hg": 1.52, "NO₃, on average": -0.86, "H₂O, on average": 0.05}, "most_positive_proton": {"on": "O", "ωB97M-V_charge_e": 0.433, "B3LYP-D4_bond_length_Å": 0.972}, "ωB97M-V_levels_eV": {"highest filled": -10.256, "lowest empty": -0.225}, "ωB97M-V_dipole_D": 17.62, "ωB97M-V_SMD_solvation_energy_kJ_per_mol": -189.7, "CCSD_T1_diagnostic": 0.0166, "B3LYP-D4_zero_point_energy_kJ_per_mol": 339.0, "symmetry_number": 2, "searched": {"relaxations by the learned potential": 264, "constitutions ranked by DFT": 31, "forms that DFT began to relax": 9}, "other_forms": [{"form": "[Hg(NO₃)₂(H₂O)₃]", "spin": "singlet", "shape": "octahedral", "donors": {"O of NO₃": 3, "H₂O": 3}, "free_energy_above_it_with_no_outer_waters_kJ_per_mol": {"ωB97M-V": -7.3, "PBE0-D3(BJ)": -7.4, "r²SCAN-D4": -4.3, "LC-ωPBE-D3(BJ)": -12.7}}, {"form": "[Hg(NO₃)₂(H₂O)₂]", "spin": "singlet", "shape": "seesaw", "donors": {"O of NO₃": 2, "H₂O": 2}, "free_energy_above_it_with_no_outer_waters_kJ_per_mol": {"ωB97M-V": -11.2, "PBE0-D3(BJ)": -16.4, "r²SCAN-D4": -9.3, "LC-ωPBE-D3(BJ)": -24.3}}], "B3LYP-D4_harmonic_wavenumbers_cm⁻¹": "6 21 23 33 48 56 60 70 73 75 78 102 112 136 139 160 162 202 217 260 277 287 309 320 333 507 521 528 533 645 656 704 706 736 739 741 743 828 829 1100 1101 1305 1314 1436 1440 1580 1581 1590 1593 3596 3624 3638 3647 3789 3790 3791 3794", "B3LYP-D4_atoms_Å": "Hg 0.000 0.000 0.000; O -1.349 -2.058 0.304; N -0.903 -3.086 0.896; O -1.641 -4.064 1.050; O 0.279 -3.097 1.318; O -1.576 1.657 0.888; N -1.896 2.699 0.237; O -1.404 2.898 -0.898; O -2.690 3.502 0.738; O 0.564 -0.375 2.286; O -1.238 0.261 -2.019; O 1.320 1.928 -0.627; O 1.727 -1.567 -0.598; H 0.688 -1.345 2.294; H 1.437 0.001 2.484; H -0.671 0.084 -2.789; H -1.378 1.230 -2.014; H 1.836 1.729 -1.426; H 0.609 2.530 -0.923; H 2.591 -1.218 -0.323; H 1.514 -2.273 0.047", "forms_compared_with_outer_waters": {"about": "Each is from its own search, and as DFT left it. Their free energies are by ωB97M-V and the learned potential's vibrations, and are unsure by about 10 kJ/mol. ", "forms": [{"form": "[Hg(NO₃)₂(H₂O)₄]", "spin": "singlet", "shape": "octahedral", "donors": {"O of NO₃": 2, "H₂O": 4}, "free_energy_kJ_per_mol": 0}, {"form": "[Hg(NO₃)₂(H₂O)₃]", "spin": "singlet", "shape": "trigonal bipyramidal", "donors": {"O of NO₃": 2, "H₂O": 3}, "free_energy_kJ_per_mol": 8}]}, "its_clusters_with_outer_waters": [{"hydrogen_bonds_given_to_the_outer_waters": 8, "hydrogen_bonds_taken_from_them": 7, "ωB97M-V_charge_on_them_e": 0.28, "B3LYP-D4_bonds_to_the_centre_Å": {"O of NO₃": [2.63, 2.743], "H₂O": [2.209, 2.217, 2.439, 2.548]}, "ωB97M-V_chemical_potential_less_that_with_no_outer_waters_kJ_per_mol": -8.8}], "the_first_cluster's_B3LYP-D4_atoms_Å": "Hg 0.000 0.000 0.000; O -2.198 -2.547 2.536; N -2.033 -1.316 2.406; O -2.997 -0.542 2.343; O -0.851 -0.859 2.336; O -1.602 2.135 0.633; N -2.174 2.721 -0.313; O -1.482 3.179 -1.268; O -3.407 2.848 -0.329; O 1.353 1.322 1.155; O -1.799 -0.587 -1.139; O 1.490 0.681 -1.952; O 1.064 -2.188 -0.174; H 2.265 0.912 1.207; H 1.435 2.117 0.565; H -1.578 -1.501 -1.502; H -1.879 0.036 -1.935; H 1.077 0.554 -2.843; H 1.541 1.646 -1.779; H 1.963 -1.979 -0.519; H 1.179 -2.510 0.766; O -4.518 -0.960 -0.526; H -4.934 -1.004 -1.400; H -3.573 -0.762 -0.707; O 1.147 -2.843 2.409; H 0.432 -2.188 2.558; H 1.962 -2.433 2.789; O 1.245 3.186 -0.809; H 0.273 3.286 -0.947; H 1.627 4.074 -0.875; O 0.306 0.152 -4.336; H 0.198 -0.834 -4.435; H 0.672 0.475 -5.172; O -2.694 -4.836 -1.065; H -2.309 -5.586 -0.587; H -3.255 -4.360 -0.396; O -0.111 -2.508 -4.441; H -0.406 -2.746 -3.526; H 0.687 -3.035 -4.596; O -0.945 -2.950 -1.889; H -0.186 -2.893 -1.264; H -1.532 -3.689 -1.577; O 3.367 -1.064 -1.139; H 2.798 -0.382 -1.579; H 4.019 -1.355 -1.794; O 3.480 -1.695 3.312; H 3.624 -1.013 2.613; H 3.365 -1.194 4.133; O -1.979 1.067 -3.163; H -1.771 1.921 -2.738; H -1.173 0.828 -3.681; O 3.731 0.125 1.255; H 4.496 0.720 1.277; H 3.760 -0.327 0.372; O -4.207 -3.425 0.705; H -3.599 -3.179 1.431; H -4.385 -2.568 0.247"}], "run_times": ["a search by a learned potential (OrbMol-v2, with a cheap continuum), with single points and forces by B3LYP-D4 in C-PCM water in PySCF (20 atoms): 437 s on 8 vCPUs (Intel Xeon).", "relaxation of the likeliest forms by B3LYP-D4 in C-PCM water, in PySCF, 4 runs (14 to 21 atoms): 108 to 792 s each on 8 vCPUs (AMD EPYC, Intel Xeon).", "a search by a learned potential (OrbMol-v2, with a cheap continuum), with single points by B3LYP-D4 in C-PCM water in PySCF, 2 runs (3 to 4 atoms): 18 to 36 s each on 8 vCPUs (AMD EPYC).", "relaxation of the likeliest forms by B3LYP-D4 in C-PCM water, in PySCF, 2 runs (3 to 4 atoms): 17 to 21 s each on 4 vCPUs (AMD EPYC).", "vibrations by B3LYP-D4 in C-PCM water, in PySCF, 2 runs (3 to 4 atoms): 5 to 14 s each on 4 vCPUs (AMD EPYC, Intel Xeon).", "def2-TZVPD single points in PySCF, in four functionals in SMD water, and in ωB97M-V also in C-PCM and a vacuum, 11 runs (3 to 21 atoms): 11 to 1,200 s each on 4 vCPUs (AMD EPYC, Intel Xeon).", "vibrations by B3LYP-D4 in C-PCM water, in PySCF, 7 runs (14 to 21 atoms): 293 to 1,098 s each on 16 vCPUs (AMD EPYC, Intel Xeon).", "a search of outer waters by a learned potential (OrbMol-v2, with a cheap continuum), 7 runs (40 to 57 atoms): 620 to 1,351 s each on 32 vCPUs (AMD EPYC).", "relaxation with outer waters by B3LYP-D4 in C-PCM water, in PySCF, 7 runs (40 to 57 atoms): 320 to 2,937 s each on 16 vCPUs (AMD EPYC, Intel Xeon).", "def2-TZVPD single points in PySCF, in three functionals in SMD water (53 atoms): 1,412 s on 16 vCPUs (AMD EPYC).", "def2-TZVPD single points in PySCF, in three functionals in SMD water, 3 runs (54 to 57 atoms): 799 to 1,114 s each on 32 vCPUs (AMD EPYC, Intel Xeon).", "vibrations with outer waters by B3LYP-D4 in C-PCM water, in PySCF, 9 runs (40 to 57 atoms): 1,091 to 4,156 s each on 32 vCPUs (AMD EPYC, Intel Xeon).", "def2-TZVPD single points in PySCF, in three functionals in SMD water, 3 runs (40 atoms): 1,095 to 1,129 s each on 8 vCPUs (Intel Xeon).", "a search by a learned potential (OrbMol-v2, with a cheap continuum), with single points and forces by B3LYP-D4 in C-PCM water in PySCF (21 atoms): 509 s on 16 vCPUs (AMD EPYC)."]}